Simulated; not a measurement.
{"formula": "CaPb(CO3)2", "space_group": "R-3", "property": "orbital make-up of the electronic states", "method": {"name": "r²SCAN, with Löwdin's projections of the states", "program": "our DFT code", "known_error": "In our tests on 61 crystals, our DFT code and VASP agreed within 0.05 eV on a centre and 1 point on a share nine times in ten, but another choice of orbitals often changes a share by 10 to 60% of itself, and typically moves a centre by 0.1 eV, or by 0.3 for an early metal's d and 0.7 for a metal's p."}, "notes": ["Our DFT code projects the states on free atoms' orbitals, made orthogonal by Löwdin's method, and our own script averages over energy, so counts and shares are approximate.", "A shell's centre is the mean energy of the middle 80% of its filled states, over all its element's atoms, and its marks are the means around their 10% and 90% points. Its count includes its share of the bonds, so a formally empty shell has one too.", "What a shell has below the lowest energy that is counted, as in the 2s bands of N, O and F, is left out, so its count can be short.", "Energies are from the valence-band top, and states are counted down to −12 eV, or −17 for Pb 6s. A shell may have gaps between its marks, so its centre is a mean and needn't be a level. Weight in a distant band can pull a mark far out, and the centre too.", "The shares of the highest filled and the lowest empty state are means over any states that are degenerate with them. Those within 0.3 eV can differ, since a flatter band nearby can outweigh that state.", "The rest of the states lies in shells that aren't named, such as most elements' outer s, or in no orbital, as between the atoms. Most metals' empty p shells aren't projected on, so their neighbours' counts and shares take in part of that weight.", "The empty d shell of Ca is projected on for the shares, and not for the counts.", "The d shell of Ca is wide enough to take in part of the neighbours' states, so its weight in the filled states can be too high.", "These states are calculated without spin–orbit coupling, which would split Pb 6p.", "The remaining notes are on the crystal's structure and ground state.", "The gap in r²SCAN is typically 20 to 30% too narrow, by our tests.", "With spin–orbit coupling a gap in r²SCAN is usually too narrow, so it needn't be nearer the real one than the gap without."], "structure": {"cell": {"a": 5.15, "c": 17.542}, "sites": [["Ca", "3a", 0, 0, 0], ["Pb", "3b", 0, 0, 0.5], ["C", "6c", 0, 0, 0.2531], ["O", "18f", 0.0371, 0.2663, 0.7473]], "relaxed_in": "r²SCAN", "starting_structure": "a calculated one, made by putting other elements into a structure from the Materials Project or the Crystallography Open Database and relaxing it with the learned potential PET-OMat"}, "values": {"filled_shells": {"Pb 6s": {"electrons_per_atom": 1.9, "centre_eV": -5.37, "lower_mark_eV": -8.5, "upper_mark_eV": -0.5}, "Pb 6p": {"electrons_per_atom": 0.8, "centre_eV": -3.88, "lower_mark_eV": -7.7, "upper_mark_eV": -1.6}, "C 2p": {"electrons_per_atom": 1.4, "centre_eV": -6.13, "lower_mark_eV": -6.8, "upper_mark_eV": -5.2}, "O 2p": {"electrons_per_atom": 4.8, "centre_eV": -3.32, "lower_mark_eV": -7.2, "upper_mark_eV": -0.7}}, "shares_within_0.3_eV_of_the_valence_band_top_percent": {"O 2p": 85, "Pb 6s": 11, "Ca 3d": 1, "the rest": 2}, "shares_within_0.3_eV_of_the_conduction_band_bottom_percent": {"Pb 6p": 66, "C 2p": 13, "O 2p": 8, "Ca 3d": 3, "the rest": 10}, "shares_of_the_highest_filled_state_percent": {"O 2p": 86, "Pb 6s": 11, "the rest": 3}, "shares_of_the_lowest_empty_state_percent": {"Pb 6p": 63, "C 2p": 16, "O 2p": 7, "Ca 3d": 5, "the rest": 9}}, "ground_state": {"method": "r²SCAN", "program": "our DFT code", "energy_above_hull_meV_per_atom": 10, "magnetic_order": "none"}, "run_times": {"this_property": ["Our DFT code, r²SCAN single point with density of states, 2 runs (10 atoms, 6×6×6 k-mesh, 13×13×13 k-mesh for the density of states): 18 to 21 s each on 16 vCPUs (Intel Xeon).", "Of these, the runs added for the analysis of the shells (methods run: r²SCAN) used 4.8 vCPU-minutes.", "Of these, the runs added for the analysis of the band edges (methods run: r²SCAN) used 5.6 vCPU-minutes.", "A calculation may also rest on runs that weren't added for it."]}}